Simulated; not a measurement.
{"formula": "InBO3", "space_group": "R-3c", "property": "point defect", "of": {"defect": "O vacancy"}, "method": {"name": "HSE06 supercell at one k-point, with the atoms held where r²SCAN left them after a search in PBEsol, and corrected for its size", "program": "VASP 6.6.1, with our DFT code for the band gap and the permittivities, and pydefect 0.10.1 for the correction", "known_error": "Seven anion vacancies' levels were 0.5 eV from measured ones on average."}, "notes": ["Charges from +2 to −2 were calculated, in a supercell of 80 atoms whose images lie 9.7 Å apart. There, at one mean-value k-point, away from Γ, VASP relaxed nine defect structures with PBEsol, and then, with r²SCAN, the best at each charge that the defect held. A relaxation stops, often at its first step in the second functional, once it is predicted to gain under 4 meV more in the first or 8 meV in the second, and that gain is counted. One that runs out of steps may have up to 50 meV left. The size correction (after Kumagai and Oba) uses a static permittivity of 9.3 to 9.5 by axis.", "The remaining notes are on the crystal's structure and ground state.", "The gap in r²SCAN is typically 20 to 30% too narrow, by our tests."], "caution": "Some of these results are doubtful; see the notes after them.", "structure": {"cell": {"a": 4.841, "c": 15.511}, "sites": [["In", "6b", 0, 0, 0], ["B", "6a", 0, 0, 0.25], ["O", "18e", 0.2844, 0, 0.25]], "relaxed_in": "r²SCAN", "starting_structure": "a measured one from the Crystallography Open Database"}, "values": {"host_band_gap_eV": 4.7, "stable_charges": [2, 0], "transition_levels": [{"charges": "+2/0", "above_valence_band_eV": 2.86, "below_conduction_band_eV": 1.85}]}, "ground_state": {"method": "r²SCAN", "program": "our DFT code", "energy_above_hull_meV_per_atom": 0, "magnetic_order": "none"}, "notes_on_the_results": {"notes": ["VASP then ran HSE06 on four of the defect's structures and on the perfect cell, with the atoms held. Those are the states that were stable in r²SCAN or might become so, and the hybrid hasn't tested any other charge. The valence-band top is the perfect cell's highest level, moved by r²SCAN's step from its k-point to the true top, and the gap of 4.7 eV is HSE06's by our DFT code.", "As the Fermi level rises through the gap, the defect's charge goes from +2 to 0. (+2/0) lies 2.86 eV above the valence-band top and 1.85 eV below the conduction-band bottom. It takes more than one electron at once (negative U), and there the charge +1 lies 0.24 eV higher. No negative state was found to be stable in the gap (though the crossing (0/−1) lies only 0.28 eV inside the conduction band).", "Counting from the valence-band top, the study from r²SCAN's energies, in the same gap, has (+2/0) at 2.77 eV.", "At a charge of +2, its nearest B (at first 1.38 Å away) moves about 0.55 Å outwards. At a charge of 0, its nearest B (at first 1.38 Å away) moves about 0.1 Å inwards.", "HSE06 often makes so wide a gap too narrow, by a few tenths of an eV or, in the widest, by over 2 eV, so levels may lie further from one edge or both than is given, and one just inside the true gap may be missed."]}, "run_times": {"this_property": ["Our DFT code, r²SCAN single point (10 atoms, 108 k-points): 4 s on 4 vCPUs (AMD EPYC 9R45).", "Our DFT code, HSE06 single point (10 atoms, 4×4×4 k-mesh): 5 s on 16 vCPUs (AMD EPYC).", "Our DFT code, r²SCAN single point with band energies (10 atoms, 196 k-points, bands at 4 k-points): 6 s on 4 vCPUs (Intel Xeon 6975P-C).", "Our DFT code, r²SCAN DFPT Γ-point phonons, permittivity and Born charges with their ground state (10 atoms, 108 k-points, further k-points of its own for the field's response): 21 s on 4 vCPUs (Intel Xeon 6975P-C).", "pydefect, finite-size charge corrections, 15 runs: 2 to 3 s each on 4 vCPUs, summing to 31 s.", "Its runs, timed or not, include those on the perfect crystal, and the semilocal search for the defect's structures."]}}